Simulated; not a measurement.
{"material": "amorphous Hf₀.₈Y₀.₂O₁.₉ on Si₃Ge", "family": "amorphous insulators on silicon, germanium and other cubic channels", "design": {"channel": "Si3Ge", "host": "Hf", "guest": "Y", "share": 0.2, "nitrogen": 0}, "what": "one cell of amorphous Hf₀.₈Y₀.₂O₁.₉", "formula": "Hf24Y6O57", "method": "Quenched from the melt with the learned potential PET-MAD, which also gave the vibrations, and relaxed with its cell in r²SCAN (our DFT code). The gap with vibrations is from one snapshot, so its difference from the gap at rest is noisy. A gap is at Γ. It passes over one filled level for every 20 anions, and up to as many empty ones that are spread over fewer than ten atoms. The optical permittivity is from r²SCAN in VASP.", "check_against_measurements": {"summary": "This method failed its check, against internal photoemission from one group on 12 channels and photoemission from seven groups on silicon. Between channels, a change in the insulator's conduction edge over the channel's valence edge was 0.68 eV off (root mean square), where 0.5 was allowed and predicting no change gives 0.70. A change of insulator was 0.69 eV off for electrons, against 0.64, and 0.87 for holes, against 0.92. Without silica, both were about twice as far off as predicting no change. Against internal photoemission, the conduction edges of insulators other than silica lay 0.5 eV too low on silicon, on average, and 0.5 eV too high on germanium. Barriers for holes were 0.7 eV too high on average, and Al₂O₃'s and HfO₂'s on silicon 0.9 to 2.3 eV too high. Nine of the alloy channels weren't compared, SiGe among them. The channel's gap, which the barrier for electrons subtracts, is unchecked, as are the density, the permittivity and the bonds.", "properties": {}}, "caveats": ["By our own rule, a cell is partly crystallised if its cations' strongest Bragg peak is over half a perfect crystal's. Glassy ones have 0.15 to 0.4 of it, and some lie between.", "The hybrid's gaps of these glasses can miss those of real films by about 2 eV either way. Silica's is 9.9 eV against a measured 8.9 (Afanas'ev and Stesmans, 2000)."], "quench_ps": 13.8, "partly_crystallised": false, "density_g_cm3": 8.295, "optical_permittivity_zz": 3.958, "gap_ev": {"r2scan": 4.58, "hse06": 5.647, "dielectric_dependent_pbe0": 6.424, "dielectric_dependent_pbe0_with_vibrations": 6.118}, "cations": {"Hf": {"anions_around": 6.208, "median_bond_angstrom": 2.095}, "Y": {"anions_around": 6.667, "median_bond_angstrom": 2.279}}, "largest_force_left_ev_angstrom": 0.057, "structure_from_learned_potential": {"lattice_angstrom": [[10.487, 0.0, 0.0], [0.0, 10.487, 0.0], [0.0, 0.0, 10.487]], "sites_fractional": [["Hf", 0.6741, 0.9638, 0.1651], ["O", 0.1043, 0.8432, 0.4493], ["Hf", 0.6564, 0.0498, 0.7725], ["Hf", 0.4328, 0.3592, 0.469], ["O", 0.9713, 0.3926, 0.8848], ["Hf", 0.4495, 0.0811, 0.9746], ["Y", 0.7495, 0.1221, 0.4215], ["O", 0.8036, 0.7479, 0.957], ["O", 0.2851, 0.2094, 0.2026], ["Hf", 0.3516, 0.3639, 0.0834], ["Y", 0.5943, 0.7544, 0.911], ["O", 0.1746, 0.012, 0.2665], ["Hf", 0.0209, 0.8843, 0.2629], ["O", 0.5746, 0.1969, 0.8621], ["O", 0.6033, 0.565, 0.823], ["O", 0.4436, 0.4093, 0.2775], ["O", 0.7449, 0.6955, 0.5149], ["O", 0.6188, 0.9732, 0.9655], ["O", 0.9076, 0.166, 0.5716], ["Hf", 0.9397, 0.3547, 0.0776], ["O", 0.4285, 0.1658, 0.4265], ["Hf", 0.4958, 0.6037, 0.2098], ["O", 0.022, 0.1616, 0.0731], ["O", 0.1216, 0.6399, 0.5991], ["O", 0.9269, 0.7312, 0.3276], ["Y", 0.4155, 0.5675, 0.7274], ["Hf", 0.2476, 0.3076, 0.7786], ["O", 0.3814, 0.7279, 0.8865], ["O", 0.4735, 0.9894, 0.1565], ["O", 0.2817, 0.9692, 0.9919], ["O", 0.4459, 0.014, 0.7778], ["Hf", 0.3921, 0.0636, 0.5981], ["O", 0.8463, 0.0698, 0.8138], ["O", 0.9279, 0.8934, 0.6193], ["Y", 0.8033, 0.6801, 0.1637], ["Hf", 0.8805, 0.8437, 0.8155], ["O", 0.281, 0.2071, 0.9459], ["Hf", 0.2764, 0.7217, 0.4764], ["O", 0.6009, 0.7491, 0.1312], ["O", 0.9459, 0.5387, 0.1286], ["O", 0.6102, 0.0473, 0.5836], ["O", 0.6683, 0.9325, 0.3534], ["O", 0.9166, 0.6756, 0.7301], ["O", 0.8586, 0.8988, 0.1566], ["O", 0.9304, 0.5161, 0.4942], ["Hf", 0.3601, 0.0492, 0.2915], ["Hf", 0.9139, 0.2504, 0.7434], ["O", 0.1568, 0.2822, 0.4221], ["Y", 0.5871, 0.8259, 0.5164], ["O", 0.1438, 0.7815, 0.1449], ["O", 0.6483, 0.3074, 0.4005], ["O", 0.0678, 0.375, 0.665], ["O", 0.4134, 0.389, 0.8806], ["O", 0.3229, 0.5708, 0.1139], ["O", 0.5447, 0.4669, 0.0695], ["O", 0.4999, 0.2335, 0.0927], ["Hf", 0.1328, 0.581, 0.1604], ["O", 0.0956, 0.1725, 0.7916], ["O", 0.964, 0.0523, 0.36], ["Hf", 0.2208, 0.7857, 0.9609], ["O", 0.7064, 0.1439, 0.212], ["O", 0.1033, 0.6345, 0.9461], ["O", 0.3628, 0.258, 0.6392], ["Y", 0.7252, 0.4888, 0.4872], ["O", 0.2303, 0.4948, 0.7897], ["O", 0.4284, 0.6927, 0.3605], ["O", 0.7515, 0.3494, 0.0408], ["O", 0.1606, 0.5894, 0.3468], ["Hf", 0.6317, 0.3314, 0.2019], ["Hf", 0.0958, 0.1998, 0.2633], ["O", 0.4063, 0.7404, 0.6122], ["O", 0.066, 0.8954, 0.886], ["Hf", 0.6157, 0.3867, 0.8921], ["Hf", 0.1256, 0.0741, 0.9454], ["Hf", 0.0397, 0.0211, 0.5404], ["O", 0.5419, 0.4637, 0.5785], ["Hf", 0.9447, 0.7137, 0.5247], ["O", 0.3042, 0.4963, 0.5239], ["O", 0.9323, 0.3043, 0.2618], ["O", 0.6757, 0.5319, 0.274], ["O", 0.7489, 0.3374, 0.7443], ["Hf", 0.0465, 0.544, 0.7864], ["O", 0.2081, 0.0379, 0.6133], ["O", 0.1474, 0.3887, 0.1174], ["O", 0.3773, 0.9257, 0.4492], ["Hf", 0.1137, 0.4541, 0.4888], ["O", 0.6904, 0.8565, 0.7469]]}, "structure_after_r2scan": {"lattice_angstrom": [[10.412, -0.299, -0.287], [-0.299, 10.689, 0.015], [-0.287, 0.015, 10.322]], "sites_fractional": [["Hf", 0.6771, 0.9548, 0.1718], ["O", 0.1046, 0.8401, 0.4574], ["Hf", 0.6639, 0.0501, 0.7828], ["Hf", 0.393, 0.3457, 0.4627], ["O", 0.9679, 0.394, 0.8862], ["Hf", 0.4605, 0.0781, 0.9713], ["Y", 0.7486, 0.1263, 0.4231], ["O", 0.7991, 0.731, 0.9618], ["O", 0.2638, 0.2185, 0.2025], ["Hf", 0.332, 0.3613, 0.0887], ["Y", 0.5862, 0.7598, 0.9148], ["O", 0.1738, 0.0152, 0.2547], ["Hf", 0.0258, 0.8845, 0.273], ["O", 0.5933, 0.1985, 0.8821], ["O", 0.5948, 0.5793, 0.8197], ["O", 0.4327, 0.4068, 0.2759], ["O", 0.7508, 0.6884, 0.5186], ["O", 0.6251, 0.9705, 0.9671], ["O", 0.9063, 0.1694, 0.5703], ["Hf", 0.9378, 0.3574, 0.0823], ["O", 0.4393, 0.1631, 0.4127], ["Hf", 0.4953, 0.598, 0.2204], ["O", 0.0217, 0.1745, 0.0692], ["O", 0.1313, 0.6312, 0.6108], ["O", 0.9317, 0.723, 0.3289], ["Y", 0.4006, 0.5738, 0.7236], ["Hf", 0.2512, 0.312, 0.7476], ["O", 0.3688, 0.7497, 0.8943], ["O", 0.474, 0.97, 0.1479], ["O", 0.2732, 0.9987, 0.9921], ["O", 0.4551, 0.0161, 0.7779], ["Hf", 0.401, 0.0503, 0.5869], ["O", 0.8473, 0.1101, 0.8267], ["O", 0.931, 0.8856, 0.629], ["Y", 0.802, 0.6665, 0.1664], ["Hf", 0.8833, 0.8146, 0.8201], ["O", 0.2733, 0.2317, 0.9318], ["Hf", 0.2876, 0.7565, 0.4604], ["O", 0.6014, 0.7406, 0.1326], ["O", 0.9512, 0.5381, 0.137], ["O", 0.6147, 0.042, 0.5877], ["O", 0.6802, 0.9293, 0.3621], ["O", 0.9223, 0.66, 0.7338], ["O", 0.8598, 0.8948, 0.1625], ["O", 0.9274, 0.5162, 0.4911], ["Hf", 0.364, 0.0647, 0.261], ["Hf", 0.9049, 0.2679, 0.7352], ["O", 0.1745, 0.3017, 0.4146], ["Y", 0.605, 0.8187, 0.5205], ["O", 0.1588, 0.7869, 0.1616], ["O", 0.669, 0.306, 0.3918], ["O", 0.0631, 0.3806, 0.6673], ["O", 0.4392, 0.377, 0.7958], ["O", 0.3261, 0.5732, 0.1157], ["O", 0.5202, 0.4394, 0.0509], ["O", 0.4716, 0.2105, 0.1189], ["Hf", 0.1405, 0.5895, 0.162], ["O", 0.0942, 0.1588, 0.7541], ["O", 0.9797, 0.0483, 0.3787], ["Hf", 0.2184, 0.8099, 0.973], ["O", 0.7015, 0.1372, 0.2062], ["O", 0.1031, 0.6523, 0.9529], ["O", 0.3544, 0.2239, 0.6198], ["Y", 0.715, 0.4773, 0.5063], ["O", 0.239, 0.4831, 0.8377], ["O", 0.4445, 0.6989, 0.3648], ["O", 0.7464, 0.3626, 0.0452], ["O", 0.1839, 0.5934, 0.3585], ["Hf", 0.6267, 0.3251, 0.1971], ["Hf", 0.0854, 0.1915, 0.2727], ["O", 0.411, 0.7546, 0.61], ["O", 0.0555, 0.9064, 0.8951], ["Hf", 0.6133, 0.3959, 0.8725], ["Hf", 0.1163, 0.0939, 0.9349], ["Hf", 0.041, 0.0267, 0.5738], ["O", 0.5149, 0.4723, 0.5436], ["Hf", 0.9508, 0.7083, 0.5277], ["O", 0.2824, 0.4463, 0.5848], ["O", 0.9342, 0.298, 0.267], ["O", 0.6703, 0.5228, 0.2665], ["O", 0.7434, 0.3598, 0.7124], ["Hf", 0.0631, 0.5413, 0.7957], ["O", 0.2214, 0.0006, 0.6176], ["O", 0.1429, 0.4033, 0.1169], ["O", 0.3729, 0.9291, 0.4207], ["Hf", 0.1071, 0.4624, 0.4879], ["O", 0.7002, 0.8603, 0.7542]]}, "run_times": ["r²SCAN and HSE06 on the channel's crystal in our DFT code (8 atoms): 120 s on 16 vCPUs (Intel Xeon).", "melt, quench and vibrations of the glass with PET-MAD, 6 runs (87 atoms): 1,227 to 1,283 s each on 4 vCPUs (AMD EPYC).", "r²SCAN relaxation of the glass in our DFT code, 6 runs (87 atoms): 89 to 566 s each on 16 vCPUs (AMD EPYC, Intel Xeon).", "levels of the glass in our DFT code, once with HSE06 and twice with dielectric-dependent PBE0, 6 runs (87 atoms): 328 to 394 s each on 16 vCPUs (AMD EPYC).", "melt and quench of the insulator on the channel with PET-MAD, 10 runs (220 atoms): 498 to 1,684 s each on 16 vCPUs (AMD EPYC, Intel Xeon).", "r²SCAN relaxation of the stack in our DFT code, 10 runs (220 atoms): 147 to 300 s each on 16 vCPUs (AMD EPYC, Intel Xeon)."]}